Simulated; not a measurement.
{"formula": "LaMn3Cr4O12", "space_group": "Im-3", "property": "surface energy and band edges", "of": {"face": "(2 1 1)", "terminations": ["O, with O at 0.21 Å and O at 0.48 Å beneath it as cut", "O, with O at 0.32 Å and Mn2Cr2O2 at 0.50 Å beneath it as cut"]}, "method": {"name": "r²SCAN+U (U = 1.7 eV on Mn and 1 eV on Cr) on a slab", "program": "dft"}, "notes": ["The cut breaks 11.9 Cr–O (1.98 Å), 7.4 La–O (2.64 Å) and 4.5 Mn–O (1.93 Å) bonds per nm², besides 7.4 Mn–O (2.78 Å) contacts, for the two new faces together.", "The slab's two sides differ, so its energy and stress are their means, and any pair of numbers is in the order of the terminations.", "With a U, the d or f electrons at a face may have several states, and no other was sought.", "The slab is bare and stoichiometric. A learned potential (PET-OMat) chose its cut.", "The remaining notes are on the crystal's structure and ground state.", "In our tests on oxides, the gap in r²SCAN with a U missed measured ones by 0.5 eV on average, and was about as often too wide as too narrow.", "r²SCAN+U can choose the wrong magnetic order, or give one to a crystal that really has none."], "caution": "Some of these results are doubtful; see the notes after them.", "values": {"mean_surface_energy_J_per_m2": null, "ionisation_energy_eV": null, "electron_affinity_eV": null}, "structure": {"cell": {"a": 7.409}, "sites": [["La", "2a", 0, 0, 0], ["Mn", "6b", 0, 0.5, 0.5], ["Cr", "8c", 0.25, 0.25, 0.25], ["O", "24g", 0, 0.1772, 0.3098]], "relaxed_in": "r²SCAN+U (U = 1.7 eV on Mn and 1 eV on Cr)", "starting_structure": "a calculated one from the Materials Project", "slab": {"atoms": 240, "thickness_A": 18.1, "surface_cell": {"a": 10.48, "b": 12.83, "gamma": 90.0}}}, "ground_state": {"method": "r²SCAN+U", "program": "dft", "energy_above_hull_meV_per_atom": 0, "magnetic_order": "antiferromagnetic"}, "notes_on_the_results": {"notes": ["As cut, the slab has an electric field inside, from a polar cut or from charge that passes between its sides, and it wasn't relaxed. Another termination of this face needn't have one. Such a field tilts a slab's levels, and makes its energy depend on its thickness. So its figures are unreliable, and none is given as a value."], "on_the_method": {"known_error": "None applies, since it gives no value."}}, "run_times": {"this_property": ["The learned potential PET-OMat, first guess at the structure, which DFT may not use (40 atoms): 10 s on 4 vCPUs (AMD EPYC).", "The learned potential PET-OMat, screening and relaxations of candidate slabs, 6 runs: from 12 s (at most 96 atoms) to 4.8 min (at most 200 atoms, 4 faces) on 16 vCPUs, summing to 16 min.", "r²SCAN+U single point, 14 runs (spin-polarised): from 26 s (40 atoms, 84 k-points) to 25 min (240 atoms, 4 k-points, cell with vacuum) on 16 vCPUs, summing to 90 min.", "r²SCAN+U single point, 4 runs (40 atoms, spin-polarised): from 47 s (36 k-points) to 75 s (33 k-points) on 4 vCPUs, summing to 3.7 min.", "r²SCAN+U single point, 6 runs (spin-polarised, cell with vacuum): from 21 min (320 atoms, 3 k-points) to 2.2 h (240 atoms, 30 k-points) on 32 vCPUs (Intel Xeon), summing to 7.8 h.", "r²SCAN+U relaxation in a fixed cell, 8 runs (spin-polarised): from 87 s (40 atoms, 30 k-points, 5 steps) to 14 min (120 atoms, 9 k-points, cell with vacuum, 6 steps) on 16 vCPUs, summing to 45 min.", "r²SCAN+U single point with band energies, 2 runs (120 atoms, spin-polarised, cell with vacuum): 12 min (16 k-points, bands at 20 k-points) and 24 min (12 k-points, bands at 17 k-points) on 16 vCPUs.", "r²SCAN+U single point with band energies (40 atoms, 3×3×3 k-mesh, bands at 1 k-point, spin-polarised): 24 s on 4 vCPUs (AMD EPYC).", "HSE06 single point with band energies (40 atoms, 3×3×3 k-mesh, bands at 1 k-point, spin-polarised): 67 s on 32 vCPUs (Intel Xeon).", "HSE06 single point, unfinished (80 atoms, 6 k-points, spin-polarised, cell with vacuum): 20 h on 32 vCPUs (Intel Xeon).", "HSE06 single point (80 atoms, 9 k-points, spin-polarised, cell with vacuum): 3.5 h on 32 vCPUs (Intel Xeon).", "Together these used 1053 vCPU-hours.", "These runs were for 6 cuts of its faces together."]}}